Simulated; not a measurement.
{"formula": "CdReF6", "space_group": "R-3", "property": "a calculation that gave no result", "of": {"calculation": "magnetocrystalline anisotropy", "settings": {"functional": "r2SCAN", "self-consistent": false}}, "method": {"name": "magnetocrystalline anisotropy, for the crystal as relaxed in r²SCAN", "program": "dft"}, "notes": ["The remaining notes are on the crystal's structure and ground state.", "With spin–orbit coupling a gap in r²SCAN is usually too narrow, so it needn't be nearer the real one than the gap without.", "The magnetic orders were compared without spin–orbit coupling, which is strong on Re, and can change which is lowest.", "r²SCAN can choose the wrong magnetic order, or give one to a crystal that really has none."], "caution": "The crystal's structure or ground state is in some doubt; see the notes after the results.", "structure": {"cell": {"a": 5.205, "c": 14.893}, "sites": [["Cd", "3a", 0, 0, 0], ["Re", "3b", 0, 0, 0.5], ["F", "18f", 0.0069, 0.3075, 0.5776]], "relaxed_in": "r²SCAN", "starting_structure": "a calculated one, made by putting other elements into a structure from the Materials Project or the Crystallography Open Database and relaxing it with the learned potential PET-OMat"}, "ground_state": {"method": "r²SCAN", "program": "dft", "energy_above_hull_meV_per_atom": 0, "magnetic_order": "antiferromagnetic"}, "notes_on_the_results": {"notes": ["The anisotropy is not settled, since second variation couldn't be solved, and self-consistent runs alone aren't made for an order of so low a symmetry. The finest k-mesh has 48 points, with a smearing of 0.05 eV.", "The remaining notes are on the crystal's structure and ground state.", "Without a U, the gap in r²SCAN of a compound with moments on an open d shell can be several times too narrow."]}, "run_times": {"this_calculation": ["r²SCAN single point with force-theorem magnetic anisotropy, stopped by an error (16 atoms, 48 k-points, spin-polarised): 33 s on 16 vCPUs (Intel Xeon).", "r²SCAN single point (16 atoms, 48 k-points, spin-polarised): 20 s on 16 vCPUs (Intel Xeon).", "pymatgen, Ewald sums of magnetic dipoles: 1 s on 4 vCPUs (AMD EPYC).", "Together these used 14 vCPU-minutes."]}}